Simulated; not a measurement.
{"formula": "Sc5Mn", "space_group": "C2/m", "property": "altermagnetism and spin splitting", "method": {"name": "r²SCAN", "program": "dft", "known_error": "Its classing of a given order agreed with a second analysis for all 137 antiferromagnets in our tests, so it is as sure as the calculated order and structure."}, "notes": ["The remaining notes are on the crystal's structure and ground state.", "r²SCAN can give a metal moments that are too large, or that the real one lacks, and can choose the wrong order."], "structure": {"cell": {"a": 11.254, "b": 3.49, "c": 7.518, "beta": 110.18}, "sites": [["Sc", "2a", 0, 0, 0], ["Sc", "4i", 0.3327, 0, 0.1905], ["Sc", "4i", 0.3543, 0, 0.6459], ["Mn", "2c", 0, 0, 0.5]], "relaxed_in": "r²SCAN", "starting_structure": "a calculated one from the Alexandria database"}, "values": {"is_altermagnet": false, "largest_spin_moment_within_a_sphere_μB": 3.97}, "ground_state": {"method": "r²SCAN", "program": "dft", "energy_above_hull_meV_per_atom": 58, "magnetic_order": "antiferromagnetic"}, "notes_on_the_results": {"notes": ["In the calculated order, spins are parallel out to 3.49 Å, and opposed in all of the Mn–Mn pairs at 5.89 Å and in none at 6.98 Å. The real crystal's pattern can be another.", "It isn't an altermagnet, since a translation takes one spin's atoms to the other's, which makes the two spins' bands the same at every k-point. None of the orders that were searched is one."]}}